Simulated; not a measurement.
{"formula": "Li2Cu2(SO4)3", "space_group": "C2/c", "property": "magnetic ground state among collinear orders", "method": {"name": "r²SCAN+U (U = 3 eV on Cu)", "program": "dft", "known_error": "It can choose the wrong order, or give one to a crystal that really has none, and on three antiferromagnets of divalent Cu in our tests, r²SCAN with a U made the strongest coupling 1.3 to 1.9 times the measured one. Its competing phases and elements may have used any of our builds. Put on one zero, their energies agreed within 0.13 meV per atom in nine of ten, but about one magnetic run in fifty ended in another state."}, "notes": ["The moments are spins alone, and a site's is that within a sphere whose radius is about 0.4 of its atom's shortest bond.", "A label such as O3 counts that element's sites, in the structure's order.", "In our tests on ten oxides and oxychlorides of divalent Cu, the gap in r²SCAN with a U missed measured ones by 0.4 eV on average, and was from 1.0 too narrow to 0.4 too wide."], "caution": "Some of these results are doubtful; see the notes after them.", "values": {"magnetic_order": "antiferromagnetic", "kind_of_order_is_decided_in_this_method": true, "net_moment_μB_per_formula_unit": 0.0, "site_moments_μB": {"Cu": [0.77, -0.77], "O3": [0.04, -0.04], "O4": [0.04, -0.04], "O6": [0.05, -0.05]}, "list_of_orders": [{"order": "the ground state's order (spins opposed in none of the Cu–Cu pairs at 3.85 Å, all at 4.45 Å and all at 5.04 Å)", "energy_meV_per_magnetic_atom": -1.8}, {"order": "spins opposed in all of the Cu–Cu pairs at 3.85 Å, none at 4.45 Å and none at 5.04 Å", "energy_meV_per_magnetic_atom": -1.6}, {"order": "spins opposed in all of the Cu–Cu pairs at 3.85 Å, none at 4.45 Å and half at 5.04 Å", "energy_meV_per_magnetic_atom": -1.2}, {"order": "spins opposed in none of the Cu–Cu pairs at 3.85 Å, all at 4.45 Å and none at 5.04 Å", "energy_meV_per_magnetic_atom": -1.0}, {"order": "parallel spins", "energy_meV_per_magnetic_atom": 0}]}, "structure": {"cell": {"a": 13.257, "b": 8.352, "c": 9.137, "beta": 120.32}, "sites": [["Li", "8f", 0.2303, 0.093, 0.0455], ["Cu", "8f", 0.1164, 0.2509, 0.5305], ["S", "4e", 0, 0.9557, 0.25], ["S", "8f", 0.1477, 0.3927, 0.1722], ["O", "8f", 0.0244, 0.3721, 0.1191], ["O", "8f", 0.0672, 0.1409, 0.6971], ["O", "8f", 0.0878, 0.0568, 0.394], ["O", "8f", 0.178, 0.433, 0.6896], ["O", "8f", 0.1784, 0.3156, 0.0561], ["O", "8f", 0.2184, 0.3311, 0.3495]], "relaxed_in": "r²SCAN+U (U = 3 eV on Cu)", "starting_structure": "a calculated one from the Materials Project"}, "ground_state": {"method": "r²SCAN+U", "program": "dft", "energy_above_hull_meV_per_atom": 27}, "notes_on_the_results": {"notes": ["By their coarse meshes of k-points, the list's energies can be several meV off.", "Spins are parallel out to 3.85 Å, and opposed in all of the Cu–Cu pairs at 4.45 Å and in all at 5.04 Å. The spins form alternating (011) layers, 2.9 Å apart.", "This is the lowest state found from 11 collinear starts. The list's distances and energies, per Cu, are from rougher runs with fewer k-points, on the structure relaxed from parallel spins. With the full k-points, and relaxed only where that promised a gain, this state lies 1.8 meV per Cu below parallel spins. Relaxing this order promised next to no gain, so its structure is the one to which the parallel start relaxed. The list leaves out further states, from −0.8 up.", "The electrons with a U may settle in several states, and this is the lowest that a search found in this cell."]}}